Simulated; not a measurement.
{"formula": "C9H8N3O5SV", "space_group": "P2_1/m", "property": "band gap", "method": {"name": "HSE06, without phonons or spin–orbit coupling, but for the values that name the coupling", "program": "dft", "known_error": ""}, "values": {"band_gap_eV": 1.41, "gap_type": "direct", "valence_top_at": "Γ", "conduction_bottom_at": "Γ", "least_direct_gap_eV": 1.41, "band_gap_with_spin_orbit_eV": 1.41}, "structure": {"cell": {"a": 6.76, "b": 6.575, "c": 12.482, "beta": 93.68}, "sites": [["V", "2e", 0.2438, 0.25, 0.2389], ["C", "2e", 0.2833, 0.25, 0.9067], ["C", "2e", 0.3199, 0.25, 0.0175], ["C", "2e", 0.4583, 0.25, 0.4702], ["C", "2e", 0.4459, 0.25, 0.8425], ["C", "2e", 0.5208, 0.25, 0.0619], ["C", "2e", 0.6399, 0.25, 0.5248], ["C", "2e", 0.6525, 0.25, 0.3318], ["C", "2e", 0.6454, 0.25, 0.888], ["C", "2e", 0.6834, 0.25, -0.0036], ["O", "2e", 0.0822, 0.25, 0.6483], ["O", "2e", 0.1807, 0.25, 0.0859], ["O", "2e", 0.4269, 0.25, 0.7367], ["O", "4f", 0.1347, 0.0471, 0.2799], ["N", "2e", 0.466, 0.25, 0.3614], ["N", "2e", 0.528, 0.25, 0.1696], ["N", "2e", 0.6944, 0.25, 0.2271], ["H", "2e", 0.1328, 0.25, 0.8712], ["H", "2e", 0.2816, 0.25, 0.7063], ["H", "2e", 0.3164, 0.25, 0.5058], ["H", "2e", 0.6705, 0.25, 0.6106], ["H", "2e", 0.7626, 0.25, 0.833], ["H", "2e", 0.8332, 0.25, 0.0331], ["H", "4f", 0.0072, 0.1309, 0.6722], ["S", "2e", 0.8264, 0.25, 0.4379]], "relaxed_in": "r²SCAN+rVV10", "starting_structure": "a measured one from the Crystallography Open Database"}, "ground_state": {"method": "r²SCAN+rVV10", "program": "dft", "energy_above_hull_meV_per_atom": 257, "band_gap_eV": 0.96, "magnetic_order": "none"}, "notes_on_the_results": {"notes": ["Spin–orbit coupling doesn't change the gap in r²SCAN on this structure, and so is taken not to change HSE06's.", "The remaining notes are on the crystal's structure and ground state.", "Its volume ends 6% smaller than in the measured structure from which it began. The calculation leaves out thermal and zero-point expansion."]}, "run_times": {"this_property": ["HSE06 single point with band energies (54 atoms, 32 k-points, bands at 4 k-points): 52 s on 32 vCPUs (Intel Xeon).", "HSE06 single point (54 atoms, 32 k-points): 34 s on 32 vCPUs (Intel Xeon).", "r²SCAN single point, 2 runs (54 atoms): 8 s (18 k-points) and 11 s (72 k-points) on 16 vCPUs.", "r²SCAN single point with band energies, 2 runs (54 atoms, 48 k-points): 15 s (bands at 5 k-points) and 26 s (bands at 91 k-points) on 16 vCPUs.", "r²SCAN+SOC single point with band energies (54 atoms, 36 k-points, with a search for the band edges over many further k-points): 37 s on 16 vCPUs (Intel Xeon).", "Together these used 72 vCPU-minutes.", "Of these, the runs added for a study of the band edges with spin–orbit coupling (methods run: r²SCAN, r²SCAN+SOC) used 26 vCPU-minutes.", "A calculation may also rest on runs that weren't added for it."]}}